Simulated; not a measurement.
{"formula": "HfRhCuSn", "space_group": "F-43m", "property": "surface energy and work function", "of": {"face": "(1 1 1)", "terminations": ["Sn, with Rh at 0.93 Å beneath it as cut", "Cu, with Hf at 0.93 Å beneath it as cut"]}, "method": {"name": "r²SCAN on a slab", "program": "dft", "known_error": "In our r²SCAN tests, work functions were 0.2 eV too low on average and up to 0.7 (37 faces of 16 crystals), and five elements' mean surface energies within 21% of measurement; compounds' are untested."}, "notes": ["The surface stress is rough: in our test on one face of a metal, it went from 0.8 to 1.9 N/m with the mesh and the thickness.", "The cut breaks 16.8 Cu–Sn (2.78 Å), 16.8 Hf–Sn (3.21 Å), 16.8 Rh–Cu (3.21 Å), 5.6 Hf–Cu (2.78 Å), 5.6 Hf–Rh (2.78 Å) and 5.6 Rh–Sn (2.78 Å) bonds per nm², for the two new faces together.", "The slab's two sides differ, so its energy and stress are their means, and any pair of numbers is in the order of the terminations.", "The slab is bare and stoichiometric. A learned potential (PET-OMat) chose its cut and starting positions, from which r²SCAN relaxed it, with its middle held. A reconstruction may have been missed, and no other thickness was tried.", "The values leave out spin–orbit coupling."], "values": {"mean_surface_energy_J_per_m2": 1.58, "work_function_eV": [4.54, 4.37], "mean_tensile_surface_stress_averaged_over_directions_N_per_m": 1.3, "outer_atoms_move_out_from_slab_middle_A": [{"Sn": -0.13}, {"Cu": -0.31}]}, "structure": {"cell": {"a": 6.412}, "sites": [["Hf", "4a", 0, 0, 0], ["Rh", "4c", 0.25, 0.25, 0.25], ["Cu", "4d", 0.75, 0.75, 0.75], ["Sn", "4b", 0.5, 0.5, 0.5]], "relaxed_in": "r²SCAN", "starting_structure": "a calculated one from the Open Quantum Materials Database", "slab": {"atoms": 16, "thickness_A": 14.8, "surface_cell": {"a": 4.53, "b": 4.53, "gamma": 120.0}}}, "ground_state": {"method": "r²SCAN", "program": "dft", "energy_above_hull_meV_per_atom": 53, "magnetic_order": "none"}, "notes_on_the_results": {"notes": ["Another cut of this face gives 1.59 J/m², as the mean of its two sides."]}, "run_times": {"this_property": ["The learned potential PET-OMat, first guess at the structure, which DFT may not use (4 atoms): 7 s on 4 vCPUs (AMD EPYC).", "The learned potential PET-OMat, screening and relaxations of candidate slabs, 3 runs (at most 112 atoms): from 29 s (1 face) to 87 s (8 faces) on 16 vCPUs (AMD EPYC), summing to 2.7 min.", "r²SCAN relaxation in a fixed cell, 5 runs (cell with vacuum): from 26 s (16 atoms, 64 k-points, 5 steps) to 2.5 min (32 atoms, 40 k-points, 7 steps) on 16 vCPUs, summing to 6.7 min.", "r²SCAN single point, 4 runs (cell with vacuum): from 59 s (32 atoms, 84 k-points) to 91 s (40 atoms, 81 k-points) on 16 vCPUs, summing to 4.9 min.", "r²SCAN single point, 6 runs: from 56 s (4 atoms, 2,592 k-points) to 3.2 min (4 atoms, 3,132 k-points) on 4 vCPUs (Intel Xeon), summing to 13 min.", "Together these used 4.6 vCPU-hours.", "These runs were for 5 cuts of its faces together."]}}